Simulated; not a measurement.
{"formula": "Ce3BeCrS7", "space_group": "P6_3", "property": "refractive index and optical absorption", "method": {"name": "r²SCAN by independent particles, moved to HSE06's gap, without excitons, local fields, phonons or spin–orbit coupling", "program": "dft", "known_error": "We have no test on magnets, and in our tests on 54 other crystals with direct gaps over 1.2 eV, it missed the refractive index measured below the gap by 3% on average."}, "notes": ["Spin–orbit coupling, which is left out, splits a partly filled f shell, and may change the gap and this spectrum markedly.", "HSE06 can open a false gap in a magnetic chalcogenide, pnictide or intermetallic compound of V, Cr, Fe, Co or Ni that is really a metal, or make a real gap far too wide: in one of our tests three times the measured one.", "The onsets share the error of HSE06's gap. In our tests on 44 magnetic insulators of 3d metals, HSE06 missed the measured gap, mostly an edge of absorption, by 0.7 eV on average, and was usually too wide.", "Coordinates of k are in the reciprocal axes of the conventional cell.", "The remaining notes are on the crystal's structure and ground state.", "r²SCAN leaves the 4f electron of trivalent Ce at the Fermi level, which can make an insulator a metal. A partly filled 4f shell has several states in r²SCAN, and a calculation can end in one that is up to 0.1 eV per atom above the lowest.", "Beside the open 4f shell of trivalent Ce, Eu or Yb, the gap in r²SCAN usually opens at the 4f levels, and was 4 to 8 times too narrow in our tests on five oxides.", "r²SCAN can choose the wrong magnetic order, or give one to a crystal that really has none."], "caution": "Some of these results are doubtful; see the notes after them.", "values": {"refractive_index_at_long_wavelengths": 2.49, "electronic_permittivity": 6.2, "refractive_index_at_589_nm": 3.0, "refractive_index_at_589_nm_by_polarisation": {"across c": 2.89, "along c": 3.2}, "birefringence_at_long_wavelengths": 0.032, "birefringence_at_589_nm": 0.306, "abbe_number": null, "onset_of_direct_absorption_at_1_per_μm_eV": 2.12, "onset_above_band_gap_eV": 0.03, "onset_of_direct_absorption_at_10_per_μm_eV": 2.17, "direct_absorption_at_589_nm_per_μm": 0, "efficiency_of_an_ideal_solar_cell_0.5_μm_thick_by_direct_absorption_percent": 17.9}, "structure": {"cell": {"a": 10.032, "c": 5.989}, "sites": [["Ce", "6c", 0.1442, 0.3905, 0], ["Be", "2b", "1/3", "2/3", 0.4126], ["Cr", "2a", 0, 0, 0.309], ["S", "2b", "1/3", "2/3", 0.7639], ["S", "6c", 0.0829, 0.2185, 0.5622], ["S", "6c", 0.1093, 0.5889, 0.2836]], "relaxed_in": "r²SCAN", "starting_structure": "a calculated one from the Materials Project"}, "ground_state": {"method": "r²SCAN", "program": "dft", "energy_above_hull_meV_per_atom": 23, "magnetic_order": "ferrimagnetic", "kind_of_order_is_decided_in_this_method": false}, "notes_on_the_results": {"notes": ["Every transition is moved up by 1.82 eV, which makes the least direct gap 2.12 eV, as in HSE06. The band gap in HSE06 is 2.09 eV, and without a phonon or the flip of a spin nothing is absorbed between the two.", "The transition across r²SCAN's least direct gap, at a point near k = (0.04, 0.04, 0.11), is weak: its Kane energy 2|p|²/m is 0.01 eV, as a mean over polarisations (0.00 across c and 0.02 along c). That is summed over the 3 transitions within about 0.03 eV of the lowest. The first transition at that point whose mean Kane energy is 1 eV or more lies 2.47 eV higher. But absorption is strong just above that gap, so the transition across the least direct gap doesn't describe the edge.", "Up to 9 eV, the mean ε₂, smoothed, has peaks of 2.1 at 2.3 eV, 0.80 at 2.8 eV, 7.0 at 5.6 eV and 8.0 at 8.6 eV.", "The mean index doesn't rise from 656 nm to 486, where it is 2.69 and 2.46, so it has no Abbe number.", "Sunlight (AM1.5G) offers 12.6 mA/cm² above the band gap of 2.09 eV, of which a film 500 nm thick on a mirror, with no reflection at its front, absorbs 10.8. With only the radiative loss of a perfect absorber with that gap, a film's efficiency would be 17.9%. That is as uncertain as the absorption near the edge.", "The shift exceeds the gap that it corrects, so the strength of the absorption near the edge is uncertain. Where that absorption is strong, the index is uncertain too, even at long wavelengths. In a magnet one shift for all transitions is crude, and those within an ion's own shell, which colour many such crystals, are missing. Its magnetic order, with its orbitals, has less symmetry than the given structure, and so adds to any difference between polarisations. Domains, or warmth, would average that part out. r²SCAN misplaces the f levels of Ce, so the transitions from or to them are unreliable.", "The remaining notes are on the crystal's structure and ground state.", "The magnetic order is undecided, since the lowest states are too close to rank with confidence.", "In its magnetic order, a distortion shifts atoms by up to 0.01 Å, which is averaged out in the structure that is given."]}, "run_times": {"this_property": ["HSE06 single point with band energies, with its SCF unconverged, 2 runs (24 atoms, 16 k-points, bands at 3 k-points, spin-polarised): 2.0 to 2.8 min each on 16 vCPUs (AMD EPYC).", "PBEsol+U single point, with its SCF unconverged, 2 runs (24 atoms, 9 k-points, spin-polarised): 6.6 to 8.8 min each on 4 vCPUs (AMD EPYC).", "PBEsol+U single point (24 atoms, 9 k-points, spin-polarised): 9.2 min on 16 vCPUs (AMD EPYC).", "PBEsol+U single point (24 atoms, 9 k-points, spin-polarised): 37 s on 4 vCPUs (AMD EPYC).", "PBEsol+U search for the lowest filling of the orbitals (24 atoms, 9 k-points, spin-polarised, light settings): 7.9 min on 4 vCPUs (AMD EPYC).", "HSE06 single point with band energies (24 atoms, 16 k-points, bands at 3 k-points, spin-polarised): 22 min on 32 vCPUs (AMD EPYC).", "r²SCAN single point with independent-particle optics, with its SCF unconverged, 2 runs (24 atoms, 112 k-points, 180 empty bands, spin-polarised): 7.6 to 14 min each on 16 vCPUs (AMD EPYC).", "r²SCAN single point with independent-particle optics (24 atoms, 112 k-points, 180 empty bands, spin-polarised): 58 min on 32 vCPUs (Intel Xeon).", "r²SCAN single point with independent-particle optics (24 atoms, 112 k-points, 1 k-point for the optics, 112 empty bands, spin-polarised): 15 min on 16 vCPUs (AMD EPYC).", "Together these used 58 vCPU-hours."]}}